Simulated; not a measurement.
{"title": "COF₂ breaking its C–F bond, on bare α-Al₂O₃(0001)", "sort": "an etchant's dissociation", "process": "chemical etching, by neutral molecules or atoms in a vacuum, with no ions, light or solvent", "equation": "the surface + COF₂(g) → COF (on 1 Al and 1 O) + F (on 1 Al), with the surface's Al99–O113 and Al109–O113 parted", "notation": "A star marks an atom that is bound to the rest of the solid, a dot a dangling bond, and (g) one molecule or atom in the gas.", "surface": "bare α-Al₂O₃(0001).", "molecules": ["COF₂, carbonyl fluoride"], "series": [{"series": "A molecule breaks one of its bonds on a bare surface (the surface: bare α-Al₂O₃(0001))", "what_changes": "the etchant", "here": "COF₂"}, {"series": "A molecule breaks one of its bonds on a bare surface (the etchant: COF₂)", "what_changes": "the surface and its site", "here": "bare α-Al₂O₃(0001)"}], "method": {"slab": "The slab was cut from the bulk crystal, with 4 Al–O₃–Al layers, of which the lowest is held. Its back is bare and relaxed. For this record DFT relaxed all but the 35 held atoms of the slab's 140 (Al₅₆O₈₄), in a periodic cell of 12.58 by 12.58 Å at 120° (1.37 nm²) that is 22.5 Å high. The cell's sides and the held atoms' places were set beforehand, with our DFT code, another plane-wave PAW code.", "dft": "Plane-wave PAW DFT in VASP 6.6.1, with a cutoff of 500 eV, the Γ point alone, Gaussian smearing of 0.01 eV and a dipole correction. Each gas is one molecule in a box, at the same cutoff. The PAW datasets are VASP's Al, C_GW_new, F_GW_new and O_GW_new, whose projectors are applied in real space on slabs. Structures were converged on r²SCAN+rVV10's own forces, to 0.03 eV/Å unless a doubt says otherwise, by our optimiser, in which a learned potential only chooses the next point. Each energy is then a single point from a fresh start, with its total moment held at a whole number. Where a closed shell on a slab had orbitals that polarise easily, or a narrow gap, a start with opposed moments was tried too, and a triplet if that won, if the gap was narrow or, in r²SCAN+rVV10, if one atom had filled and empty levels close together. A molecule with a small gap was tried at other total moments. Other methods began from r²SCAN+rVV10's moments, and on a slab kept an open shell's total. The lowest state is given, and that search can miss a lower one. The values in HSE06-D3(BJ), rev-vdW-DF2 and RPBE are such single points on r²SCAN+rVV10's structures, and not those methods' own minima or saddles. RPBE has no dispersion term, so can put a state that dispersion binds, as it does a large adsorbed molecule, far too high. Short launches in RPBE start each run, seed its spins, and print the charges of r²SCAN+rVV10's orbitals, which they then hold still. Their energies and forces, of which VASP can warn, aren't used. HSE06's exact exchange is on VASP's coarser grid (PRECFOCK = Fast), which by an estimate puts about 1% of such cases off by 0.02 to 0.05 eV, or over 10% of a small value.", "search": "Paths were searched with the potential PET-MAD (PET-MAD-S 1.6, learned from r²SCAN without spin), with D3(BJ) added. From 2 choices of reacting atoms it relaxed 105 poses with the bonds half made, tried to climb from 11 of them to saddles, and drove the bonds from 10 other starts, and found 5 paths, repeats included. 5 of the lowest paths were then tried in DFT. Each saddle has a negative curvature in DFT, and was followed down on both sides. A lower path, or another reaction altogether, may exist. Any barrier between the gas and the path's start wasn't searched for in DFT. Beside those counts, a second search from 30 new starts, with another learned potential, offered DFT two further paths. The lowest product was sought from poses of the whole gas, and then by 199 relaxations in another learned potential, with the fragments set down at random sites or as in like cases' products. DFT relaxed 2 of the forms that those searches gave. The times that are listed leave out those searches' runs on the potentials. ", "zero_point_terms": "They are harmonic, from the vibrations of 10 atoms at and around the reacting bonds, with all the others held. DFT's are from central differences of 0.03 Å, which soften the turning of an X–H, so that a free H₂'s or HF's reads up to about 200i cm⁻¹. "}, "known_errors": ["This sort of step hasn't been checked against measurements. Where 17 saddles from the same search were set against experiments, mostly for small molecules on silicon and metals, r²SCAN+rVV10's energy from the gas was off by 0.38 eV on average (70% of their mean size), and too low in 16. These checks, and any counts of repeated searches, are from calculations in our DFT code, another code. The quickest 26 of 28 steps that were searched afresh in both codes had the same sort of outcome, though in one a search found only a part of the path. Their r²SCAN+rVV10 barriers and other energies differed by a mean 0.018 eV (under 2%), and by at most 0.05 eV but for two reaction energies (0.13 and 0.28 eV), whose searches probably found different products. The other 2 weren't compared.", "In a random 44 steps with a whole barrier, a harder search from another seed moved that by a mean 0.04 eV (3%), and lowered no highest saddle by over 0.05 eV, but in two it found only a barrier 0.3 or 0.5 eV (5 or 48%) higher. Of eight with a partial or stray path, it lowered one by 1.05 eV (75% of those barriers' mean). Of 11 with no barrier, it gave a saddle in one. ", "Energies are electronic ones, extrapolated to no smearing, with no zero-point, thermal or entropy terms and no spin–orbit coupling. They hold for this slab and coverage, and the slab's size wasn't varied for this case.", "The usual search tries only some starts, at nearby pairs of sites, so for a dissociation it can miss a much easier route, such as an attack from another side or by a farther atom."], "doubts": ["Some of these results are doubtful; see the notes after them."], "reacting_bonds": {"mechanism_searched": "One C–F bond parts. The halves were drawn towards open atoms of the surface, but are free to end anywhere, or to part further.", "site_and_mechanism": "with F drawn to Al and C to O", "bonds_to_break": ["F143–C141"], "pairs_that_the_search_drew_together": ["Al134–F143", "O113–C141"]}, "outcome": "One saddle was found on the path. On the way other bonds change, and later change back (in intermediate 1, O93–Al134 formed). ", "values": [{"quantity": "barrier", "definition": "The energy of the saddle less that of the path's start.", "eV": {"r²SCAN+rVV10": 0.1, "HSE06-D3(BJ)": 0.19, "rev-vdW-DF2": 0.09, "RPBE": 0.3}, "agreement": "The slab's 3 methods with dispersion span 0.10 eV.", "zero_point_term_to_add_eV": {"r²SCAN+rVV10": -0.01}}, {"quantity": "saddle's energy from the gas", "definition": "The energy of the saddle less that of the reactants apart. It's negative where the saddle lies below the gas's level.", "eV": {"r²SCAN+rVV10": -0.84, "HSE06-D3(BJ)": -0.64, "rev-vdW-DF2": -0.66, "RPBE": 0.12}, "agreement": "The slab's 3 methods with dispersion agree on the sign, and span 0.20 eV, or 24% of r²SCAN+rVV10's value. RPBE, without dispersion, has the opposite sign to r²SCAN+rVV10.", "zero_point_term_to_add_eV": {"r²SCAN+rVV10": 0.03}}, {"quantity": "reverse barrier", "definition": "The energy of the saddle less that of the path's end.", "eV": {"r²SCAN+rVV10": 1.99, "HSE06-D3(BJ)": 1.98, "rev-vdW-DF2": 2.05, "RPBE": 2.42}, "agreement": "The slab's 3 methods with dispersion span 0.07 eV, or 4% of r²SCAN+rVV10's value.", "zero_point_term_to_add_eV": {"r²SCAN+rVV10": 0.0}}, {"quantity": "adsorption energy", "definition": "The energy of the path's start less that of the reactants apart. It's negative where the gas binds, before it reacts. Only places near the reacting sites were searched.", "eV": {"r²SCAN+rVV10": -0.95, "HSE06-D3(BJ)": -0.83, "rev-vdW-DF2": -0.75, "RPBE": -0.18}, "agreement": "The slab's 3 methods with dispersion agree on the sign, and span 0.20 eV, or 21% of r²SCAN+rVV10's value. RPBE, without dispersion, has the same sign as r²SCAN+rVV10.", "zero_point_term_to_add_eV": {"r²SCAN+rVV10": 0.04}}, {"quantity": "reaction energy", "definition": "The energy of the path's end less that of the reactants apart. It's negative where the step releases energy. The product is the minimum in which this path ends, and may not be the lowest.", "eV": {"r²SCAN+rVV10": -2.83, "HSE06-D3(BJ)": -2.62, "rev-vdW-DF2": -2.71, "RPBE": -2.3}, "agreement": "The slab's 3 methods with dispersion agree on the sign, and span 0.21 eV, or 7% of r²SCAN+rVV10's value. RPBE, without dispersion, has the same sign as r²SCAN+rVV10.", "zero_point_term_to_add_eV": {"r²SCAN+rVV10": 0.04}}], "rate_constants": {"about": "log₁₀ of rates in s⁻¹ over one saddle at one site, by harmonic transition-state theory. Each takes its method's energies, and r²SCAN+rVV10's quantum vibrations of the atoms that the zero-point terms cover, with those under 50 cm⁻¹ raised to that. The spread is that of the methods with dispersion. It isn't the whole error, since tunnelling, other paths, anharmonic motion and the other atoms' entropy are left out. None is given where a barrier is too low for the theory, or from a molecule that the method binds by under 3kT. They haven't been checked against measurements, and aren't rates of growth or etching.", "tables": [{"of": "From the gas over the saddle. It's for a free site and an ideal gas at 1 Torr, and holds while adsorbed molecules mostly desorb again. None is given where they would mostly fill the site.", "rates": [{"celsius": 600, "log10_per_second": {"r²SCAN+rVV10": null, "HSE06-D3(BJ)": 3.7, "rev-vdW-DF2": 3.8, "RPBE": -0.6}}]}, {"of": "From the path's start over the saddle. The molecule can desorb instead, so this doesn't rank gases by how readily they react.", "rates": [{"celsius": 25, "log10_per_second": {"r²SCAN+rVV10": 10.0, "HSE06-D3(BJ)": 8.5, "rev-vdW-DF2": 10.1, "RPBE": 6.6}, "spread_in_decades": 1.6}, {"celsius": 250, "log10_per_second": {"r²SCAN+rVV10": 10.5, "HSE06-D3(BJ)": 9.7, "rev-vdW-DF2": 10.6, "RPBE": 8.6}, "spread_in_decades": 0.9}, {"celsius": 600, "log10_per_second": {"r²SCAN+rVV10": 10.8, "HSE06-D3(BJ)": 10.3, "rev-vdW-DF2": 10.9, "RPBE": null}, "spread_in_decades": 0.6}]}, {"of": "Backwards from the path's end over the saddle.", "rates": [{"celsius": 25, "log10_per_second": {"r²SCAN+rVV10": -21.3, "HSE06-D3(BJ)": -21.2, "rev-vdW-DF2": -22.5, "RPBE": -28.6}, "spread_in_decades": 1.3}, {"celsius": 250, "log10_per_second": {"r²SCAN+rVV10": -7.0, "HSE06-D3(BJ)": -6.9, "rev-vdW-DF2": -7.6, "RPBE": -11.1}, "spread_in_decades": 0.7}, {"celsius": 600, "log10_per_second": {"r²SCAN+rVV10": 0.6, "HSE06-D3(BJ)": 0.7, "rev-vdW-DF2": 0.3, "RPBE": -1.8}, "spread_in_decades": 0.4}]}]}, "notes": ["Where two minima follow each other on the path, the saddle between them wasn't located. They can differ in conformation or in bonding.", "No saddle was located between intermediate 1 and the path's end. But a chain of 33 DFT points joins them, in steps of at most 0.45 Å for an atom and 0.15 Å for a bond, and in r²SCAN+rVV10 its top lies at -0.91 eV, against -0.84 eV for the saddle.", "A separate search over sites and conformers found no product of this equation alone that lies more than 0.05 eV below this path's."], "states": {"about": "All of these are r²SCAN+rVV10's, unless a key names another method. An atom's number is its place in the cell, and a bonded neighbour is any atom within about 1.3 times the sum of the covalent radii, which at a saddle can be a mere contact. Energies count from the surface before the step, with any arriving gas far away. An imaginary wavenumber is from DFT's curvature along a direction that the optimiser's model gave, so its size is roughly a lower limit. Stiff vibrations are the harmonic ones above 1300 cm⁻¹, of the atoms around the reacting bonds alone. A slab's gap and edges are those of the whole thin slab at its k-points, surface states and underside included, so they aren't the material's own. Where a molecule has no bound empty level, its LUMO is a state of its box. The dipole is the whole cell's, and is positive where its positive end is on top. Bader's charges are from VASP's smooth valence density, in basins that critic2 found, and in tests lay up to 0.23 e from those of our DFT code (about 6% of Si's, and 10% of H's). ", "in_order": [{"state": "the surface before the step", "is": "a minimum", "bonded_neighbours_Å": {"O113": "Al134 1.69, Al109 1.80, Al99 1.89", "Al134": "O121 1.69, O132 1.69, O113 1.69, Al71 3.17"}, "bader_charges_e": {"O113": -1.65, "Al134": 2.45}, "gap_eV": {"r²SCAN+rVV10": 5.36, "HSE06-D3(BJ)": 6.16}, "band_edges_from_the_vacuum_eV": {"r²SCAN+rVV10": {"highest_filled": -6.7, "lowest_empty": -1.34}, "HSE06-D3(BJ)": {"highest_filled": -7.43, "lowest_empty": -1.28}}, "dipole_e_Å": -0.02}, {"state": "the arriving gas", "is": "a molecule of COF₂", "lengths_Å": {"F143–C141": 1.32}, "stiff_vibrations_per_cm": [1967], "bonded_neighbours_Å": {"C141": "O142 1.17, F143 1.32, F144 1.32", "F143": "C141 1.32"}, "bader_charges_e": {"C141": 2.46, "F143": -0.65}, "homo_lumo_gap_eV": {"r²SCAN+rVV10": 7.49, "HSE06-D3(BJ)": 9.05}}, {"state": "the path's start", "is": "a minimum", "energy_eV": -0.95, "lengths_Å": {"F143–C141": 1.28, "Al134–F143": 3.93, "O113–C141": 2.82}, "stiff_vibrations_per_cm": [1352, 1836], "bonded_neighbours_Å": {"O113": "Al134 1.70, Al109 1.82, Al99 1.92", "Al134": "O121 1.69, O132 1.69, O113 1.70, Al71 3.04", "C141": "O142 1.20, F143 1.28, F144 1.29", "F143": "C141 1.28"}, "bader_charges_e": {"O113": -1.64, "Al134": 2.45, "C141": 2.54, "F143": -0.64, "sum over the atoms from the gas": -0.02}, "gap_eV": {"r²SCAN+rVV10": 3.62, "HSE06-D3(BJ)": 4.87}, "dipole_e_Å": 0.28, "other_bonds_since_the_reactants": "Al136–O142 formed"}, {"state": "the saddle", "is": "a saddle", "energy_eV": -0.84, "lengths_Å": {"F143–C141": 1.31, "Al134–F143": 3.4, "O113–C141": 2.02}, "stiff_vibrations_per_cm": [1641], "bonded_neighbours_Å": {"O113": "Al134 1.77, Al109 1.85, Al99 1.99", "Al134": "O121 1.71, O132 1.72, O113 1.77, O93 2.26, O85 2.31", "C141": "O142 1.23, F143 1.31, F144 1.31", "F143": "C141 1.31"}, "bader_charges_e": {"O113": -1.51, "Al134": 2.47, "C141": 2.46, "F143": -0.66, "sum over the atoms from the gas": -0.19}, "gap_eV": {"r²SCAN+rVV10": 4.79, "HSE06-D3(BJ)": 6.0}, "dipole_e_Å": -0.16, "other_bonds_since_the_reactants": "O85–Al134, O93–Al134 and Al136–O142 formed"}, {"state": "intermediate 1", "is": "a minimum", "energy_eV": -0.94, "lengths_Å": {"F143–C141": 1.35, "Al134–F143": 3.18, "O113–C141": 1.54}, "other_bonds_since_the_reactants": "O93–Al134 and Al136–O142 formed"}, {"state": "the path's end", "is": "a minimum", "energy_eV": -2.83, "lengths_Å": {"F143–C141": 3.2, "Al134–F143": 1.65, "O113–C141": 1.27}, "stiff_vibrations_per_cm": [1384, 1677], "bonded_neighbours_Å": {"O113": "C141 1.27, Al134 1.97", "Al134": "F143 1.65, O121 1.72, O132 1.73, O113 1.97", "C141": "O142 1.24, O113 1.27, F144 1.32", "F143": "Al134 1.65"}, "bader_charges_e": {"O113": -1.36, "Al134": 2.5, "C141": 2.43, "F143": -0.85, "sum over the atoms from the gas": -0.38}, "gap_eV": {"r²SCAN+rVV10": 5.11, "HSE06-D3(BJ)": 6.03}, "dipole_e_Å": -0.44, "other_bonds_since_the_reactants": "Al136–O142 formed, and Al99–O113 and Al109–O113 parted"}]}, "structures": {"about": "Positions in Å of the reacting groups and the atoms that hold them, with the vacuum along +z. The minima and saddles are r²SCAN+rVV10's. The slab is periodic in its plane, so two bonded atoms may be printed a cell apart.", "the path's start": "Al71 0.90 2.59 9.56; O85 1.12 1.00 10.50; O93 2.18 3.57 10.50; Al99 2.72 0.52 11.46; Al109 3.62 3.10 11.75; O113 2.50 2.00 12.67; O121 0.63 4.26 12.62; O132 -0.40 1.53 12.61; Al134 0.91 2.59 12.61; Al136 5.39 1.04 13.02; C141 3.62 1.31 15.17; O142 4.78 1.29 14.87; F143 2.83 0.30 15.15; F144 3.03 2.34 15.68", "the saddle": "Al71 0.89 2.60 9.52; O85 1.14 1.06 10.56; O93 2.13 3.53 10.59; Al99 2.75 0.49 11.44; Al109 3.65 3.12 11.74; O113 2.55 2.00 12.72; O121 0.64 4.25 12.61; O132 -0.38 1.55 12.59; Al134 0.94 2.60 12.27; Al136 5.32 1.07 13.09; C141 3.13 1.75 14.63; O142 4.32 1.43 14.66; F143 2.20 0.89 14.93; F144 2.77 2.95 15.00", "the path's end": "Al71 0.89 2.61 9.62; O85 1.15 0.98 10.46; O93 2.21 3.56 10.53; Al99 2.72 0.39 11.23; Al109 3.66 3.20 11.65; O113 2.41 2.16 13.55; O121 0.64 4.22 12.61; O132 -0.34 1.59 12.60; Al134 0.53 2.76 13.53; Al136 5.28 1.08 13.07; C141 3.05 1.67 14.54; O142 4.25 1.36 14.63; F143 0.16 2.92 15.13; F144 2.33 1.46 15.62"}, "notes_on_the_results": {"doubts": ["Another proposed path, which might be lower, came to nothing in DFT. It reacted in another way first."]}, "run_times": ["search for the step's paths with the learned potential PET-MAD and D3(BJ) (144 atoms): 1,425 s on 16 vCPUs (Intel Xeon).", "starts for a second search with the learned potential PET-MAD and D3(BJ) (144 atoms): 365 s on 8 vCPUs (AMD EPYC).", "searches for saddles and their ends with a learned potential, and not DFT (144 atoms): 57 s on one shared H100.", "single points on a second search's paths with the learned potential PET-MAD and D3(BJ) (144 atoms): 154 s on 4 vCPUs (AMD EPYC).", "r²SCAN+rVV10 relaxation in VASP, with the learned potential PET-MAD choosing the steps (140 atoms): 539 s on 16 vCPUs (AMD EPYC).", "r²SCAN+rVV10 single point in VASP, after a rough start in RPBE, 11 runs (140 to 144 atoms): 249 to 551 s each on 32 vCPUs (AMD EPYC, Intel Xeon).", "r²SCAN+rVV10 relaxation of a molecule in VASP, with the learned potential PET-MAD choosing the steps (4 atoms): 619 s on 8 vCPUs (AMD EPYC).", "r²SCAN+rVV10 single point of a molecule in VASP, after a rough start in RPBE (4 atoms): 80 s on 8 vCPUs (AMD EPYC).", "r²SCAN+rVV10 search for saddles and their ends in VASP, with the learned potential PET-MAD choosing the steps (144 atoms): 74,724 s on 32 vCPUs (AMD EPYC).", "r²SCAN+rVV10 relaxation in VASP, with the learned potential PET-MAD choosing the steps, 4 runs (144 atoms): 344 to 1,278 s each on 32 vCPUs (AMD EPYC, Intel Xeon).", "rev-vdW-DF2 single point of a molecule in VASP, after a rough start in RPBE (4 atoms): 43 s on 8 vCPUs (AMD EPYC).", "RPBE single point of a molecule in VASP, after a rough start in RPBE (4 atoms): 26 s on 8 vCPUs (AMD EPYC).", "HSE06-D3(BJ) single point of a molecule in VASP, after a rough start in RPBE (4 atoms): 36 s on 8 vCPUs (AMD EPYC).", "rev-vdW-DF2 single point in VASP, after a rough start in RPBE, 6 runs (140 to 144 atoms): 190 to 419 s each on 16 vCPUs (AMD EPYC, Intel Xeon).", "RPBE single point in VASP, after a rough start in RPBE, 6 runs (140 to 144 atoms): 141 to 366 s each on 16 vCPUs (AMD EPYC, Intel Xeon).", "HSE06-D3(BJ) single point in VASP, after a rough start in RPBE, 6 runs (140 to 144 atoms): 432 to 864 s each on 32 vCPUs (AMD EPYC, Intel Xeon).", "r²SCAN+rVV10 force constants by finite differences in VASP, 6 runs (140 to 144 atoms): 2,933 to 10,979 s each on 32 vCPUs (AMD EPYC, Intel Xeon).", "r²SCAN+rVV10 force constants by finite differences in VASP (4 atoms): 555 s on 8 vCPUs (AMD EPYC).", "r²SCAN+rVV10 search for a saddle and its ends in VASP, with the learned potential PET-MAD choosing the steps (144 atoms): 2,752 s on 32 vCPUs (Intel Xeon).", "r²SCAN+rVV10 chain of points between two minima in VASP, with the learned potential PET-MAD choosing the steps (144 atoms): 6,358 s on 32 vCPUs (Intel Xeon)."]}